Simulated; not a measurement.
{"formula": "K2CaCd2O4", "space_group": "C2/m", "property": "orbital make-up of the electronic states", "method": {"name": "r²SCAN, with Löwdin's projections of the states", "program": "our DFT code", "known_error": "In our tests on 61 crystals, our DFT code and VASP agreed within 0.05 eV on a centre and 1 point on a share nine times in ten, but another choice of orbitals often changes a share by 10 to 60% of itself, and typically moves a centre by 0.1 eV, or by 0.3 for an early metal's d and 0.7 for a metal's p."}, "notes": ["Our DFT code projects the states on free atoms' orbitals, made orthogonal by Löwdin's method, and our own script averages over energy, so counts and shares are approximate.", "A shell's centre is the mean energy of the middle 80% of its filled states, over all its element's atoms, and its marks are the means around their 10% and 90% points. Its count includes its share of the bonds, so a formally empty shell has one too.", "What a shell has below the lowest energy that is counted, as in the 2s bands of N, O and F, is left out, so its count can be short.", "In our tests against measurement (in arXiv:1505.05245 and arXiv:2007.11150), r²SCAN put the d states of Zn and Cd 1.6 to 3.2 eV too high.", "Energies are from the valence-band top, and states are counted down to −12 eV, or −17 for K 3p and Cd 4d. A shell may have gaps between its marks, so its centre is a mean and needn't be a level. Weight in a distant band can pull a mark far out, and the centre too.", "The shares of the highest filled and the lowest empty state are means over any states that are degenerate with them. Those within 0.3 eV can differ, since a flatter band nearby can outweigh that state.", "The empty d shell of Ca is projected on for the shares, and not for the counts.", "The d shell of Ca is wide enough to take in part of the neighbours' states, so its weight in the filled states can be too high.", "The remaining notes are on the crystal's structure and ground state.", "The gap of an oxide of Zn, Cd, In or tetravalent Sn in r²SCAN is often half the real one."], "caution": "Some of these results are doubtful; see the notes after them.", "structure": {"cell": {"a": 12.537, "b": 3.616, "c": 8.794, "beta": 127.43}, "sites": [["K", "4i", 0.1843, 0, 0.7959], ["Ca", "2a", 0, 0, 0], ["Cd", "4i", 0.3742, 0, 0.6248], ["O", "4i", 0.2167, 0, 0.3217], ["O", "4i", 0.4356, 0, 0.1122]], "relaxed_in": "r²SCAN", "starting_structure": "a calculated one from the Alexandria database"}, "values": {"filled_shells": {"K 3p": {"electrons_per_atom": 6.0, "centre_eV": -12.3, "lower_mark_eV": -12.6, "upper_mark_eV": -12.1}, "Cd 4d": {"electrons_per_atom": 9.9, "centre_eV": -6.92, "lower_mark_eV": -7.2, "upper_mark_eV": -6.0}, "O 2p": {"electrons_per_atom": 5.3, "centre_eV": -1.24, "lower_mark_eV": -3.4, "upper_mark_eV": -0.2}}, "shares_within_0.3_eV_of_the_valence_band_top_percent": {"O 2p": 90, "Cd 4d": 5, "Ca 3d": 1, "the rest": 4}, "shares_within_0.3_eV_of_the_conduction_band_bottom_percent": {"O 2p": 25, "Cd 4d": 3, "Ca 3d": 1, "the rest": 70}, "shares_of_the_highest_filled_state_percent": {"O 2p": 90, "Cd 4d": 6, "the rest": 3}, "shares_of_the_lowest_empty_state_percent": {"O 2p": 22, "Cd 4d": 4, "Ca 3d": 1, "the rest": 73}}, "ground_state": {"method": "r²SCAN", "program": "our DFT code", "energy_above_hull_meV_per_atom": 22, "magnetic_order": "none"}, "notes_on_the_results": {"notes": ["The highest energy at which K 3p holds most of the states is −12.03 eV, and the next band begins 4.70 eV above that.", "The rest of the states lies in shells that aren't named, such as most elements' outer s, or in no orbital, as between the atoms. At the conduction-band bottom it is so large that the named shells are a poor description. Most metals' empty p shells aren't projected on, so their neighbours' counts and shares take in part of that weight."]}, "run_times": {"this_property": ["Our DFT code, r²SCAN single point with density of states, 2 runs (9 atoms, 8×8×8 k-mesh, 17×17×17 k-mesh for the density of states): 28 to 81 s each on 16 vCPUs.", "Of these, the runs added for the analysis of the shells (methods run: r²SCAN) used 7.5 vCPU-minutes.", "Of these, the runs added for the analysis of the band edges (methods run: r²SCAN) used 22 vCPU-minutes.", "A calculation may also rest on runs that weren't added for it."]}}